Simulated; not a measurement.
{"title": "A matched pair for the selective deposition of HfO₂: Hf(NEtMe)₄, with no inhibitor, on Si₃N₄ and on SiO₂", "precursor": "Hf(NEtMe)₄ [tetrakis(ethylmethylamido)hafnium]", "series": ["Selective deposition: Hf(NEtMe)₄ [tetrakis(ethylmethylamido)hafnium], with no inhibitor, on two surfaces. The first is each member in turn, and the second is amorphous SiO₂ with 4.1 OH per nm²", "Selective deposition: each precursor, with no inhibitor, on two surfaces. The first is amorphous Si₃N₄ with 4.3 NH₂ and 4.3 NH per nm², and the second is amorphous SiO₂ with 4.1 OH per nm²"], "method": "Plane-wave PAW DFT, on periodic slabs. Learned potentials quenched any glass and proposed the poses and paths, and r²SCAN+rVV10 refined the lowest, so it gives the structures, bond lengths and charges. The other functionals' energies are single points on those structures, with hybrids only where the slab has a gap. A lower pose or path may exist, and only a few sorts of first reaction were searched.", "known_errors": "Such calculations failed our test of whether they predict a measured selectivity. A kinetic rule, which we fixed beforehand, turned their energies into a call of growth on one surface, on the other, or with no selectivity. It was right for 22 of 50 published cases (44%), where always saying “no selectivity” is right for 25. Of the 25 selective cases it got 6 and had 3 backwards, and it called 9 of the other 25 selective. Where all the functionals agreed it was right for 19 of 38. On 24 further cases it got 11, as does that same guess. This tests the slabs, the energies and that rule together, and says nothing of any one energy's accuracy. The simpler comparisons of rates that are given here weren't tested themselves, and neither they nor the methods' agreement should be read as a forecast of whether or where a film grows. Each surface is one small, ideal patch, which is taken to stay as it is. A rate is that of the most reactive site that was found, however scarce, so a face with few such sites can seem as reactive as one with many. Steps, grain boundaries, dirt, later reactions, the precursor's decomposition in the gas and the growth of nuclei are left out, so a ratio of first steps' rates isn't a film's selectivity. This method's transition states missed our check against measurements: r²SCAN+rVV10 put 18 of 19, mostly of small molecules on silicon and metals, lower against the gas than experiments do, and was off by 0.38 eV on average (76% of their mean size, or 3.7 decades in a rate at 250 °C), and rev-vdW-DF2 by 0.30 eV (59%). A second check judged r²SCAN+rVV10's mean errors by pass marks that we fixed beforehand. Its measurements are mostly of small molecules, and its desorptions mostly of weakly bound ones, near 200 K. The 55 free-energy barriers to desorption from metals were 22% off, mostly too high, which passes, but is no better than guessing one value for all (rev-vdW-DF2 was 30% off, mostly too low, and misses). Without Au and Ag r²SCAN+rVV10's error is 32%, which would miss. The 31 on bare oxides and graphite were 18% off, which passes (rev-vdW-DF2 was 29% off, and misses). The 20 prefactors of desorption were 1.5 decades off, mostly too high, which only just passes, but is no better than guessing one value for all. The 16 free-energy barriers to a first reaction on metals were 26% off, mostly too low, which misses (rev-vdW-DF2 was 26% off, mostly too low, and misses). The 14 free-energy barriers to a layer's decomposition on metals were 51% off, mostly too high, which misses, and is no better than guessing one value for all (rev-vdW-DF2 was 50% off, and misses). The worst was four times too high, in a perfect layer that left its fragments no free site, and 3 more layers gave no value. The 10 chances that a precursor reacts at a collision were 4.2 decades off, too high in 8, which misses, and is no better than guessing one value for all (rev-vdW-DF2 was 4.0 decades off, too high in 8, and misses). About half of those references are our estimates from the dose that saturates a face, whereas the calculation is for its best site. The 12 chances that H₂ or CH₄ reacts at a collision with a metal were 1.6 decades off, too high in 12, which passes (rev-vdW-DF2 was 1.0 decades off, too high in 10, and passes). The 43 full layers' densities were 27% off, which misses. On metals the outcome was right for 42 of 43 molecules that react on heating, and 18 of 27 that leave whole, which misses. Another 5 of its slowest cases hadn't ended. No rate was checked for a precursor of Mo, Ru or Hf, on a native oxide, or for any precursor on a layer. The Si₃N₄ slab isn't in its lowest form. The values here count from the slab as it was prepared, unless they say otherwise. The SiO₂ slab isn't in its lowest form. The values here count from the slab as it was prepared, unless they say otherwise.", "definitions": "Energies are electronic ones, in eV, with no zero-point term. A binding energy, a top and a reaction energy count from the surface and the molecule apart, and are negative where they lie lower. A reaction's top is its highest saddle, or what stands in for one, and its products may lie higher still. Its barrier is that top above the whole molecule's bound state, as it's given. No barrier was searched between that state and the gas or a path's start, so the desorption barrier is taken as the binding's size. A reaction's values are those of the site where its path was followed, and its product may lie lower at another. A table of the fastest reaction's rates takes each method's own fastest at each temperature. A star marks what is bound to the surface, and ·H a molecule or ligand that has taken up a hydrogen.", "rates": {"about": "Rates are by transition-state theory, from each named method's energies on r²SCAN+rVV10's structures, with a value for each temperature. The spread is the range of the methods' logarithms. rev-vdW-DF2 and optB88-vdW are close kin, so their agreement shows little. Gases are ideal, with their translation, rigid rotation, symmetry number and spin. Calculated vibrations are r²SCAN+rVV10's harmonic ones, of the whole molecule and of the surface's light atoms that it engages. A small imaginary one counts as real, and any under 50 cm⁻¹ is raised to that. Estimated vibrations come from a rule of ours, which turns a gas's rigid motions into soft vibrations and is fitted to calculated ones, so their prefactors are only typical ones. On 919 calculated states, most of them outside that fit, it misses the free energy's thermal part by 12% on average (about 13-fold in a rate at 280 °C), and by far more with bulky ligands, so it's shifted to match a like calculated state where there is one. Every site is taken to cover 0.2 nm², to match the calculated one, to ignore its neighbours and to trap each molecule that strikes it while it's empty. Desorption follows from that by detailed balance. “At once” marks a constant over kT/h, about 10¹³ s⁻¹, where this theory fails and no spread is given. A reaction's rate is how fast an unreacted site is converted for good, if that were its only reaction. A product can fall back until its by-product leaves, or until a further step uses it up, which is assumed to take a second. Only the time that a site spends unreacted is counted, so a rate can exceed that step's. A reaction with no barrier, whose product lies below the bound molecule, is taken straight from the gas, with no wait as that molecule, so its rate is an upper limit. The rate includes the wait for a molecule, so it can't exceed the collisions, and methods that all reach that limit may still differ on the barrier. Tunnelling, other conformers and a weakly bound molecule's free gliding are left out, so the spread isn't the whole error. These are single steps on an ideal face, and not rates of growth.", "celsius": [150, 250, 350], "pressures_Pa": {"precursor": 10}}, "surfaces": {"Si₃N₄": {"is": "amorphous Si₃N₄ with 4.3 NH₂ and 4.3 NH per nm²", "note": "This is one patch of 1.2 nm² of one glass, whose sites differ from each other and from other patches'. Its top has tetrahedra that share an edge, which may be unusually reactive.", "slab's_band_edges_from_the_vacuum_eV": {"r²SCAN+rVV10": {"highest_filled": -4.53, "lowest_empty": -0.76}, "HSE06-D3(BJ)": {"highest_filled": -5.15, "lowest_empty": -0.75}}}, "SiO₂": {"is": "amorphous SiO₂ with 4.1 OH per nm²", "note": "This is one patch of 1.5 nm² of one glass, whose sites differ from each other and from other patches'. It has strained small rings, and hollows about 5 Å deep.", "slab's_band_edges_from_the_vacuum_eV": {"r²SCAN+rVV10": {"highest_filled": -8.15, "lowest_empty": -1.93}, "HSE06-D3(BJ)": {"highest_filled": -9.09, "lowest_empty": -1.75}}}}, "precursor_on_the_clean_surfaces": {"Si₃N₄": {"cell": "2.33 nm², 210 atoms before the gas, 1×1 k-points and 510 eV", "whole_molecule": {"held_by": "1 bond between its Hf and the face's N and 1 hydrogen bond between its N and the face's H", "shortest_distances_Å": {"its Hf to the face's N": 2.6, "its N to the face's H": 2.13}, "bader_charge_of_the_bound_molecule_e": -0.02, "binding_energy_eV": {"r²SCAN+rVV10": -1.25, "rev-vdW-DF2": -0.99, "optB88-vdW": -1.36, "HSE06-D3(BJ)": -1.36, "ωB97M-V": -1.38, "spread": "0.39 eV (31%)"}, "vibrations": "calculated", "desorption": {"log10_prefactor_per_second_at_250_C": 21.3, "log10_rate_constant_per_second": {"r²SCAN+rVV10": [7.7, 10.4, 12.1], "rev-vdW-DF2": [10.9, 12.9, "at once"], "optB88-vdW": [6.4, 9.3, 11.2], "HSE06-D3(BJ)": [6.4, 9.3, 11.2], "ωB97M-V": [6.2, 9.1, 11.1], "spread": [4.7, 3.8, null]}}}, "fastest_reaction_by_r²SCAN+rVV10_at_250_C": {"equation": "N–H* + Hf(NEtMe)₄ → N–Hf(NEtMe)₃* + HNEtMe", "sort": "exchange of its NEtMe with the face's N–H", "lengths_at_its_top_Å": {"N–H, parting": 1.29, "H–N, forming": 1.33, "Hf–N, forming": 2.39}, "barrier_eV": {"r²SCAN+rVV10": 0.48, "rev-vdW-DF2": 0.4, "optB88-vdW": 0.41, "HSE06-D3(BJ)": 0.46, "ωB97M-V": 0.57, "spread": "0.17 eV (35%)"}, "top_eV": {"r²SCAN+rVV10": -0.77, "rev-vdW-DF2": -0.58, "optB88-vdW": -0.95, "HSE06-D3(BJ)": -0.9, "ωB97M-V": -0.81, "spread": "0.37 eV (48%)"}, "reaction_energy_with_the_by_product_in_the_gas_eV": {"r²SCAN+rVV10": -0.68, "rev-vdW-DF2": -0.57, "optB88-vdW": -0.83, "HSE06-D3(BJ)": -0.92, "ωB97M-V": -0.81, "spread": "0.35 eV (51%)"}, "the_same_with_the_product_settled_to_a_lower_form_which_the_rates_do_not_use_eV": {"r²SCAN+rVV10": -0.99, "rev-vdW-DF2": -0.86, "optB88-vdW": -1.12, "HSE06-D3(BJ)": -1.21, "ωB97M-V": -1.11, "spread": "0.35 eV (35%)"}, "desorption_barrier_of_the_by_product_eV": {"r²SCAN+rVV10": 0.59, "rev-vdW-DF2": 0.47, "optB88-vdW": 0.63, "HSE06-D3(BJ)": 0.5, "ωB97M-V": 0.66, "spread": "0.19 eV (32%)"}, "vibrations": "calculated", "log10_prefactor_per_second_at_250_C": 12.5}, "log10_rate_of_the_fastest_reaction_per_site_per_second": {"r²SCAN+rVV10": [3.8, 2.3, 1.2], "rev-vdW-DF2": [1.9, 0.6, -0.3], "optB88-vdW": [4.1, 3.8, 2.7], "HSE06-D3(BJ)": [4.1, 3.5, 2.3], "ωB97M-V": [4.0, 2.7, 1.5], "spread": [2.2, 3.2, 3.0]}, "other_reactions": [{"equation": "Hf(NEtMe)₄ → HfC₁₂H₃₂N₄*, with new covalent bonds, with further changes of bonds", "doubts": ["Some of these results are doubtful; see the notes after them."], "r²SCAN+rVV10": {"top_eV": 0.17, "reaction_energy_eV": -2.15}, "notes_on_the_results": {"doubts": ["Bonds other than its own changed too, and the energies include that.", "Its reaction energy is that of a lower form of the product, to which no way was calculated."]}}]}, "SiO₂": {"cell": "1.45 nm², 101 atoms before the gas, 1×1 k-points and 540 eV", "whole_molecule": {"held_by": "1 bond between its N and the face's Si, 1 bond between its Hf and the face's O and 1 hydrogen bond between its N and the face's H", "shortest_distances_Å": {"its N to the face's Si": 1.88, "its Hf to the face's O": 2.26, "its N to the face's H": 1.71}, "its_most_stretched_bond": "Hf–N, by 10%", "bader_charge_of_the_bound_molecule_e": 0.15, "binding_energy_eV": {"r²SCAN+rVV10": -1.71, "rev-vdW-DF2": -1.52, "optB88-vdW": -1.96, "HSE06-D3(BJ)": -1.72, "ωB97M-V": -1.78, "spread": "0.44 eV (26%)"}, "vibrations": "calculated", "desorption": {"log10_prefactor_per_second_at_250_C": 22.7, "log10_rate_constant_per_second": {"r²SCAN+rVV10": [4.2, 7.7, 10.1], "rev-vdW-DF2": [6.4, 9.5, 11.6], "optB88-vdW": [1.2, 5.3, 8.1], "HSE06-D3(BJ)": [4.0, 7.6, 10.0], "ωB97M-V": [3.2, 7.0, 9.5], "spread": [5.2, 4.2, 3.5]}}}, "fastest_reaction_by_r²SCAN+rVV10_at_250_C": {"equation": "O–H* + Hf(NEtMe)₄ → O–Hf(NEtMe)₃* + HNEtMe, with further changes of bonds", "doubts": ["Some of these results are doubtful; see the notes after them."], "sort": "exchange of its NEtMe with the face's O–H", "reaction_energy_with_the_by_product_in_the_gas_eV": {"r²SCAN+rVV10": -2.05, "rev-vdW-DF2": -2.0, "optB88-vdW": -2.23, "HSE06-D3(BJ)": -2.17, "ωB97M-V": -2.01, "spread": "0.23 eV (11%)"}, "desorption_barrier_of_the_by_product_eV": {"r²SCAN+rVV10": 1.4, "rev-vdW-DF2": 1.27, "optB88-vdW": 1.49, "HSE06-D3(BJ)": 1.35, "ωB97M-V": 1.51, "spread": "0.24 eV (17%)"}, "vibrations": "calculated", "notes_on_the_results": {"doubts": ["No barrier was found on the path to its product, so its rate is an upper limit.", "Bonds other than its own changed too, and the energies include that."]}}, "log10_rate_of_the_fastest_reaction_per_site_per_second": {"r²SCAN+rVV10": [4.1, 4.1, 4.0], "rev-vdW-DF2": [4.1, 4.1, 4.0], "optB88-vdW": [4.1, 4.1, 4.0], "HSE06-D3(BJ)": [4.1, 4.1, 4.0], "ωB97M-V": [4.1, 4.1, 4.0], "spread": [0.0, 0.0, 0.0]}}}, "comparison": {"about": "These are calculated steps on ideal slabs, and no forecast of whether or where a film grows, even where the methods agree. A rule that we built on such steps called 22 of 50 published cases of selective deposition rightly (44%), where always saying “no selectivity” gets 25. What follows comes from the same states as the rates above. The precursor's uptake is how often an empty site gains it for at least a second. Where the bound molecule stays that long, every collision is assumed to count, less any that a calculated saddle before that state turns back. Otherwise it's the collisions times the chance of its likeliest reaction that leaves its central atom there. It has a range where a product can fall back or carry that atom off, or where the whole molecule, if it ignored its neighbours, would fill most sites but leaves within a second, as the further step that uses that state up takes a second or no time. Where r²SCAN+rVV10 has a by-product leave within that second, its calculated exit is the further step, and gives no range.", "log10_of_the_precursor's_uptake_on_Si₃N₄_over_that_on_SiO₂": {"r²SCAN+rVV10": [-0.3, -1.7, -2.8], "rev-vdW-DF2": [-2.2, -3.5, -4.3], "optB88-vdW": [0.0, -0.3, -1.3], "HSE06-D3(BJ)": [0.0, -0.6, -1.8], "ωB97M-V": [-0.1, -1.3, -2.5], "spread": [2.2, 3.2, 3.0]}, "at_250_C": "By r²SCAN+rVV10, on Si₃N₄ the precursor is taken up by reacting (N–H* + Hf(NEtMe)₄ → N–Hf(NEtMe)₃* + HNEtMe), at about 10^2 s⁻¹. On SiO₂ the precursor is taken up by reacting (O–H* + Hf(NEtMe)₄ → O–Hf(NEtMe)₃* + HNEtMe, with further changes of bonds), at about 10^4 s⁻¹. On SiO₂ DFT didn't search for a barrier on the way to that path's start, so the rate may be too high. Its calculated uptake is at least tenfold faster on SiO₂ by r²SCAN+rVV10, rev-vdW-DF2 and ωB97M-V, but within tenfold on the two by optB88-vdW and HSE06-D3(BJ). It's over 1 s⁻¹ on both by all 5 methods."}, "run_times": {"about": "Measured hours of all the calculations that this pair draws on, most of which other records share. A card is a GPU.", "programs": ["dft", "dft", "PET-MAD-S 1.6.0", "dft-python", "simple-dftd3 1.7"], "r²SCAN+rVV10": {"core_hours": 336.71}, "rev-vdW-DF2": {"core_hours": 8.57}, "optB88-vdW": {"core_hours": 8.78}, "HSE06-D3(BJ)": {"core_hours": 14.89, "card_hours": 0.06}, "ωB97M-V": {"core_hours": 6.39, "card_hours": 0.27}, "searches, and other runs": {"core_hours": 154.02, "card_hours": 0.08}}}